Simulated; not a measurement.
{"formula": "Hf6RuSb2", "space_group": "P-62m", "property": "electric field gradients and quadrupole couplings", "method": {"name": "r²SCAN", "program": "dft", "known_error": "In our tests on 74 crystals, 83 quadrupole couplings of various elements lay typically 10% from the measured ones, and within 25% four times in five, though small ones can be far off."}, "notes": ["The gradients are for atoms at rest. Vzz is the tensor's principal value of largest size. A coupling is the size of eQVzz/h, for the isotope's tabulated quadrupole moment Q (Stone, IAEA, INDC(NDS)-0833, 2021). A site's number counts its element's sites in the structure's order.", "Spin–orbit coupling is left out, which can move the gradients at and beside Hf and Sb. In our tests it moved some heavy elements' by next to nothing, and Bi's in Bi₂Se₃ by over half."], "caution": "Some of these results are doubtful; see the notes after them.", "structure": {"cell": {"a": 7.797, "c": 3.585}, "sites": [["Hf", "3f", 0.3993, 0, 0], ["Hf", "3g", 0.7515, 0, 0.5], ["Ru", "1a", 0, 0, 0], ["Sb", "2d", "1/3", "2/3", 0.5]], "relaxed_in": "r²SCAN", "starting_structure": "a calculated one, made by putting other elements into a structure from the Materials Project or the Crystallography Open Database and relaxing it with the learned potential PET-OMat"}, "values": {"sites": {"Hf1": {"Vzz_1e21_V_per_m2": 16.4, "asymmetry": 0.67, "isotope": "177Hf", "quadrupole_coupling_size_MHz": 1340, "highest_NQR_line_MHz": 274}, "Hf2": {"Vzz_1e21_V_per_m2": -13.3, "asymmetry": 0.4, "isotope": "177Hf", "quadrupole_coupling_size_MHz": 1081, "highest_NQR_line_MHz": 228}, "Ru": {"Vzz_1e21_V_per_m2": 18.1, "asymmetry": 0.0, "isotope": "101Ru", "quadrupole_coupling_size_MHz": 202, "highest_NQR_line_MHz": 60.5}, "Sb": {"Vzz_1e21_V_per_m2": -2.72, "asymmetry": 0.0, "Vzz_axis": "along c", "isotope": "121Sb", "quadrupole_coupling_size_MHz": 35.6, "highest_NQR_line_MHz": 10.7}}}, "ground_state": {"method": "r²SCAN", "program": "dft", "energy_above_hull_meV_per_atom": 15, "magnetic_order": "none"}, "notes_on_the_results": {"notes": ["By Löwdin's projections, Sb's p orbital along the axis of Vzz holds 1.22 electrons, and the two across it 1.23 each on average. These counts move charge from anions to cations, so they compare only between sites with like neighbours, and to about 0.03 electron. In our tests an imbalance of under 0.2 electron followed the gradient poorly.", "At Hf1, Hf2 and Ru, a coarser mesh of k-points may change the gradient by up to a quarter, or by 0.04 × 10²¹ V/m² where it is small."]}, "run_times": {"this_property": ["r²SCAN single point with electric field gradients (9 atoms, 2,783 k-points): 34 s on 16 vCPUs (AMD EPYC).", "r²SCAN single point with electric field gradients (9 atoms, 1,152 k-points): 43 s on 4 vCPUs (AMD EPYC).", "r²SCAN single point (9 atoms, 686 k-points): 51 s on 4 vCPUs (AMD EPYC).", "Together these used 15 vCPU-minutes."]}}